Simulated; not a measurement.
{"material": "amorphous Al₀.₅Zr₀.₅O₁.₀₇N₀.₄₆ on GaN", "family": "amorphous insulators on GaN and silicon carbide", "design": {"channel": "GaN", "host": "Zr", "guest": "Al", "share": 0.5, "nitrogen": 0.3}, "what": "one cell of amorphous Al₀.₅Zr₀.₅O₁.₀₇N₀.₄₆", "formula": "Al22Zr22N20O47", "method": "Quenched from the melt with the learned potential PET-MAD, which also gave the vibrations, and relaxed with its cell in r²SCAN (our DFT code). The gap with vibrations is from one snapshot, so its difference from the gap at rest is noisy. A gap is at Γ. It passes over one filled level for every 20 anions, and up to as many empty ones that are spread over fewer than ten atoms. The optical permittivity is from r²SCAN in VASP.", "check_against_measurements": {"summary": "Barriers for holes were compared with 18 photoemission values from three groups, mostly of simple oxides on GaN. A change of insulator within one group's values was 0.63 eV off, against 1.03 eV for predicting no change, but among the metal oxides alone it was hardly better than predicting no change. Barriers for electrons failed the same check (1.6 eV off, no better than no change), and oxynitrides, the interface's own dipole and the other properties are unchecked.", "properties": {"barrier for holes": {"bar": "missed, with an error in a change of 0.63 eV, where 0.5 was allowed and predicting no change gives 1.03", "least_change_taken_as_resolved": "0.65 eV"}}, "failed": {"barrier for electrons": "an error in a change of 1.63 eV, against a bar of 0.50 and 1.60 for predicting no change"}}, "known_limit": "Against 12 measured cases on GaN and SiC, ten of this method's conduction edges were within about 0.8 eV, as often high as low. MgO's was about 3 eV too low, and that of an oxide of Al and Ti 1.5 eV too high. So a change in the barrier for electrons between insulators was no better than predicting none.", "caveats": ["By our own rule, a cell is partly crystallised if its cations' strongest Bragg peak is over half a perfect crystal's. Glassy ones have 0.15 to 0.4 of it, and some lie between.", "The hybrid's gaps of these glasses can miss those of real films by about 2 eV either way. Silica's is 9.9 eV against a measured 8.9 (Afanas'ev and Stesmans, 2000), and MgO's barriers on GaN are 2.3 eV for holes and 0.1 for electrons, against a measured 1.2 and 2.8 (Supardan and colleagues, 2019)."], "quench_ps": 13.8, "partly_crystallised": false, "density_g_cm3": 4.412, "optical_permittivity_zz": 4.507, "gap_ev": {"r2scan": 3.348, "hse06": 4.237, "dielectric_dependent_pbe0": 4.756, "dielectric_dependent_pbe0_with_vibrations": 4.365}, "cations": {"Al": {"anions_around": 4.182, "median_bond_angstrom": 1.817}, "Zr": {"anions_around": 5.955, "median_bond_angstrom": 2.153}}, "largest_force_left_ev_angstrom": 0.048, "structure_from_learned_potential": {"lattice_angstrom": [[11.127, 0.0, 0.0], [0.0, 11.127, 0.0], [0.0, 0.0, 11.127]], "sites_fractional": [["O", 0.7643, 0.8511, 0.9744], ["Al", 0.0598, 0.4428, 0.9754], ["O", 0.6196, 0.3367, 0.7859], ["N", 0.9517, 0.4101, 0.1037], ["Al", 0.2525, 0.3361, 0.1555], ["O", 0.2124, 0.2914, 0.7604], ["Al", 0.8408, 0.8776, 0.6451], ["N", 0.0309, 0.61, 0.9457], ["O", 0.4898, 0.334, 0.3341], ["Zr", 0.3528, 0.7292, 0.4878], ["O", 0.9868, 0.8365, 0.0986], ["Zr", 0.7728, 0.4671, 0.0565], ["O", 0.8129, 0.6439, 0.0955], ["Zr", 0.217, 0.4832, 0.6783], ["O", 0.7217, 0.8737, 0.531], ["O", 0.3127, 0.194, 0.1988], ["O", 0.7377, 0.5786, 0.4349], ["Zr", 0.6891, 0.744, 0.3753], ["Al", 0.2792, 0.2208, 0.6306], ["O", 0.7432, 0.3196, 0.4788], ["O", 0.9867, 0.1317, 0.8943], ["Al", 0.7156, 0.6696, 0.7653], ["Al", 0.4668, 0.8123, 0.779], ["O", 0.3852, 0.0559, 0.3821], ["Zr", 0.2147, 0.0517, 0.2785], ["O", 0.4078, 0.4583, 0.7367], ["N", 0.9951, 0.688, 0.4631], ["N", 0.1031, 0.8917, 0.886], ["Al", 0.0189, 0.4752, 0.2385], ["Zr", 0.2634, 0.9532, 0.7176], ["O", 0.1173, 0.1604, 0.4011], ["N", 0.2854, 0.3424, 0.5248], ["Zr", 0.1677, 0.707, 0.8704], ["N", 0.5065, 0.813, 0.4057], ["O", 0.8285, 0.9633, 0.7812], ["Zr", 0.5414, 0.4977, 0.2256], ["O", 0.6281, 0.8102, 0.7871], ["Zr", 0.6412, 0.7113, 0.0393], ["N", 0.9745, 0.3866, 0.8415], ["Al", 0.9675, 0.6796, 0.0791], ["O", 0.2575, 0.5456, 0.8669], ["Al", 0.0718, 0.7619, 0.5865], ["Zr", 0.111, 0.3356, 0.4368], ["N", 0.1711, 0.4132, 0.2791], ["O", 0.4112, 0.5568, 0.3677], ["O", 0.4247, 0.7115, 0.6603], ["N", 0.4395, 0.9554, 0.6707], ["Zr", 0.0055, 0.7894, 0.3114], ["Al", 0.2702, 0.253, 0.9052], ["O", 0.5398, 0.4128, 0.5489], ["N", 0.7696, 0.2934, 0.9725], ["O", 0.0657, 0.3896, 0.6125], ["O", 0.5289, 0.8497, 0.0605], ["Al", 0.6924, 0.9379, 0.8607], ["Zr", 0.9323, 0.2255, 0.049], ["O", 0.3408, 0.6822, 0.1041], ["O", 0.8501, 0.7293, 0.7082], ["N", 0.1693, 0.3232, 0.0138], ["O", 0.8456, 0.4973, 0.6147], ["O", 0.6453, 0.1093, 0.5997], ["N", 0.7739, 0.5427, 0.8621], ["O", 0.2202, 0.8348, 0.5819], ["Zr", 0.592, 0.2254, 0.9504], ["Al", 0.6943, 0.4725, 0.5514], ["O", 0.43, 0.2033, 0.682], ["O", 0.3097, 0.9406, 0.1607], ["Al", 0.4111, 0.4154, 0.4492], ["Zr", 0.4102, 0.5006, 0.9727], ["Al", 0.7762, 0.3696, 0.8211], ["N", 0.1019, 0.6512, 0.7101], ["O", 0.2636, 0.5805, 0.5384], ["O", 0.83, 0.8146, 0.2996], ["O", 0.28, 0.093, 0.8809], ["O", 0.4195, 0.3076, 0.9366], ["O", 0.8249, 0.2623, 0.7127], ["Al", 0.5339, 0.0837, 0.7151], ["Zr", 0.2167, 0.9771, 0.0024], ["Al", 0.491, 0.5888, 0.7256], ["Zr", 0.9415, 0.5596, 0.7666], ["O", 0.7106, 0.4214, 0.2328], ["N", 0.5851, 0.515, 0.0449], ["O", 0.8363, 0.0616, 0.0781], ["Zr", 0.4843, 0.1676, 0.2743], ["N", 0.9437, 0.428, 0.3764], ["N", 0.5925, 0.6839, 0.2212], ["O", 0.2723, 0.7536, 0.3246], ["O", 0.4986, 0.6526, 0.8722], ["O", 0.5981, 0.1709, 0.1261], ["N", 0.6359, 0.0548, 0.3265], ["Al", 0.78, 0.1969, 0.5759], ["Al", 0.9026, 0.5543, 0.4737], ["Al", 0.7341, 0.1044, 0.1995], ["Zr", 0.9283, 0.9452, 0.9604], ["N", 0.5956, 0.0689, 0.8641], ["O", 0.9317, 0.1414, 0.5582], ["O", 0.0897, 0.9444, 0.375], ["O", 0.9915, 0.907, 0.5933], ["N", 0.368, 0.4559, 0.1443], ["O", 0.8413, 0.2151, 0.2414], ["Al", 0.8091, 0.3418, 0.3325], ["Al", 0.5018, 0.3437, 0.686], ["N", 0.0636, 0.6333, 0.2098], ["O", 0.1732, 0.0965, 0.6253], ["Al", 0.0493, 0.0418, 0.5079], ["Zr", 0.0059, 0.2396, 0.74], ["Zr", 0.4364, 0.8049, 0.2072], ["Zr", 0.2542, 0.5882, 0.2395], ["O", 0.6319, 0.5853, 0.6594], ["Zr", 0.5673, 0.976, 0.4748], ["O", 0.1113, 0.0656, 0.1188], ["O", 0.3278, 0.8397, 0.8575]]}, "structure_after_r2scan": {"lattice_angstrom": [[10.956, -0.187, -0.202], [-0.187, 11.164, 0.2], [-0.202, 0.2, 11.189]], "sites_fractional": [["O", 0.7775, 0.8586, 0.9834], ["Al", 0.0612, 0.4388, 0.9721], ["O", 0.6143, 0.3327, 0.7858], ["N", 0.9524, 0.4124, 0.0997], ["Al", 0.2517, 0.3518, 0.1547], ["O", 0.2095, 0.2833, 0.7663], ["Al", 0.8347, 0.8744, 0.6598], ["N", 0.0481, 0.6061, 0.9443], ["O", 0.4852, 0.3237, 0.3161], ["Zr", 0.3351, 0.7658, 0.5025], ["O", 0.9916, 0.8314, 0.097], ["Zr", 0.7665, 0.4715, 0.0497], ["O", 0.8373, 0.636, 0.0947], ["Zr", 0.2137, 0.488, 0.6595], ["O", 0.723, 0.8772, 0.5377], ["O", 0.2922, 0.2085, 0.2181], ["O", 0.734, 0.5666, 0.4243], ["Zr", 0.6891, 0.743, 0.4071], ["Al", 0.2696, 0.2227, 0.6346], ["O", 0.7436, 0.3166, 0.4745], ["O", 0.9914, 0.1338, 0.9009], ["Al", 0.6901, 0.6561, 0.7833], ["Al", 0.4665, 0.82, 0.7598], ["O", 0.3889, 0.0542, 0.3945], ["Zr", 0.2145, 0.0517, 0.2836], ["O", 0.4004, 0.4489, 0.7111], ["N", 0.9665, 0.7014, 0.4562], ["N", 0.1212, 0.8866, 0.881], ["Al", 0.0186, 0.4802, 0.2348], ["Zr", 0.2471, 0.9634, 0.7421], ["O", 0.1104, 0.1542, 0.3966], ["N", 0.2824, 0.3398, 0.5197], ["Zr", 0.1795, 0.7004, 0.8548], ["N", 0.506, 0.8161, 0.4258], ["O", 0.8344, 0.9634, 0.7886], ["Zr", 0.5412, 0.5048, 0.2299], ["O", 0.6249, 0.8111, 0.7899], ["Zr", 0.6836, 0.7398, 0.1092], ["N", 0.9719, 0.3861, 0.8359], ["Al", 0.9915, 0.6769, 0.0732], ["O", 0.2786, 0.5512, 0.8533], ["Al", 0.0566, 0.7663, 0.5816], ["Zr", 0.1086, 0.3302, 0.4266], ["N", 0.1736, 0.4234, 0.2762], ["O", 0.4045, 0.5385, 0.3609], ["O", 0.4134, 0.7067, 0.6614], ["N", 0.4279, 0.952, 0.6619], ["Zr", 0.9876, 0.7952, 0.2976], ["Al", 0.2647, 0.2399, 0.9146], ["O", 0.5416, 0.3985, 0.5406], ["N", 0.7643, 0.2901, 0.9745], ["O", 0.0684, 0.3765, 0.6022], ["O", 0.5544, 0.8603, 0.0866], ["Al", 0.6958, 0.9328, 0.8665], ["Zr", 0.9275, 0.2307, 0.0495], ["O", 0.3063, 0.7663, 0.1052], ["O", 0.8342, 0.7254, 0.7259], ["N", 0.1651, 0.3158, 0.0158], ["O", 0.8501, 0.4954, 0.6099], ["O", 0.639, 0.1096, 0.6004], ["N", 0.7706, 0.5265, 0.8607], ["O", 0.2031, 0.8469, 0.5937], ["Zr", 0.5887, 0.2114, 0.9435], ["Al", 0.6948, 0.4665, 0.5464], ["O", 0.4223, 0.1965, 0.6856], ["O", 0.3721, 0.9976, 0.1725], ["Al", 0.412, 0.395, 0.4337], ["Zr", 0.4329, 0.4964, 0.9555], ["Al", 0.7788, 0.3613, 0.8213], ["N", 0.0948, 0.6458, 0.6993], ["O", 0.2494, 0.5988, 0.5233], ["O", 0.799, 0.806, 0.2719], ["O", 0.2889, 0.0808, 0.8946], ["O", 0.4203, 0.3046, 0.945], ["O", 0.8186, 0.2578, 0.7126], ["Al", 0.5264, 0.0767, 0.7113], ["Zr", 0.2588, 0.9301, 0.0214], ["Al", 0.4886, 0.5786, 0.6937], ["Zr", 0.9309, 0.5647, 0.7674], ["O", 0.7061, 0.4176, 0.226], ["N", 0.593, 0.5537, 0.0575], ["O", 0.849, 0.0594, 0.0896], ["Zr", 0.4777, 0.1525, 0.2555], ["N", 0.9441, 0.4297, 0.3713], ["N", 0.5816, 0.6875, 0.2561], ["O", 0.283, 0.7696, 0.3268], ["O", 0.533, 0.6114, 0.8394], ["O", 0.6002, 0.1619, 0.1194], ["N", 0.6316, 0.0475, 0.321], ["Al", 0.7772, 0.1953, 0.5751], ["Al", 0.9004, 0.55, 0.4659], ["Al", 0.7366, 0.0995, 0.1986], ["Zr", 0.9466, 0.9527, 0.9614], ["N", 0.5954, 0.0592, 0.86], ["O", 0.9267, 0.1409, 0.5587], ["O", 0.0747, 0.9405, 0.3777], ["O", 0.981, 0.9064, 0.5996], ["N", 0.3584, 0.491, 0.1243], ["O", 0.8404, 0.2164, 0.2424], ["Al", 0.8047, 0.34, 0.3286], ["Al", 0.4983, 0.3359, 0.6786], ["N", 0.0676, 0.6402, 0.2197], ["O", 0.163, 0.0967, 0.629], ["Al", 0.0402, 0.0404, 0.5104], ["Zr", 0.0044, 0.2411, 0.7393], ["Zr", 0.4508, 0.8328, 0.2297], ["Zr", 0.2597, 0.6025, 0.2427], ["O", 0.6341, 0.5888, 0.6375], ["Zr", 0.5606, 0.9842, 0.4757], ["O", 0.1397, 0.0142, 0.1219], ["O", 0.3433, 0.8307, 0.8572]]}, "run_times": ["r²SCAN and HSE06 on the channel's crystal in our DFT code (4 atoms): 11 s on 16 vCPUs (Intel Xeon).", "melt, quench and vibrations of the glass with PET-MAD, 6 runs (111 atoms): 904 to 1,406 s each on 4 vCPUs (Intel Xeon).", "r²SCAN relaxation of the glass in our DFT code, 6 runs (111 atoms): 122 to 848 s each on 16 vCPUs (AMD EPYC, Intel Xeon).", "levels of the glass in our DFT code, once with HSE06 and twice with dielectric-dependent PBE0, 6 runs (111 atoms): 263 to 396 s each on 16 vCPUs (AMD EPYC, Intel Xeon).", "melt and quench of the insulator on the channel with PET-MAD, 10 runs (297 atoms): 745 to 3,485 s each on 16 vCPUs (AMD EPYC, Intel Xeon).", "r²SCAN relaxation of the stack in our DFT code, 10 runs (387 atoms): 355 to 824 s each on 16 vCPUs (AMD EPYC, Intel Xeon)."]}